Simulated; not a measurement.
{"formula": "Ti4Ni2P3", "space_group": "Amm2", "property": "Bader charges", "method": {"name": "r²SCAN, with Bader's analysis of the density", "program": "our DFT code", "known_error": "In our tests on over 100 crystals, our DFT code's and VASP's mean charges of an element differed by 0.01 e in the median, and by about 0.3 e at most, in perchlorates, where our DFT code's match a calculation with all the electrons."}, "notes": ["Sites are numbered by element in the order of the structure's list, and are given only where an element's atoms differ by 0.05 e or more.", "A Bader charge is not an oxidation state: in a salt it's usually smaller, and in an alloy it also counts how the atoms share the space.", "Our own script averages the atoms' charges, and gives any maximum of the density on a bond between two like atoms of a non-metal or metalloid to those atoms.", "Electrons between the atoms, as in an electride, count as an atom's unless the density has a maximum there."], "structure": {"cell": {"a": 3.46, "b": 10.777, "c": 6.314}, "sites": [["Ti", "2a", 0, 0, 0], ["Ti", "2b", 0.5, 0, 0.3434], ["Ti", "4d", 0, 0.2047, 0.3811], ["Ni", "4e", 0.5, 0.1273, 0.7152], ["P", "2a", 0, 0, 0.6116], ["P", "4e", 0.5, 0.1694, 0.082]], "relaxed_in": "r²SCAN", "starting_structure": "a calculated one, made by putting other elements into a structure from the Materials Project or the Crystallography Open Database and relaxing it with the learned potential PET-OMat"}, "values": {"mean_charges_e": {"Ti": 1.26, "Ni": -0.22, "P": -1.53}, "charges_of_unlike_sites_e": {"Ti1": 1.29, "Ti2": 1.09, "Ti3": 1.34, "P1": -1.31, "P2": -1.65}, "mean_basin_volumes_Å3": {"Ti": 10.1, "Ni": 12.0, "P": 17.8}}, "ground_state": {"method": "r²SCAN", "program": "our DFT code", "energy_above_hull_meV_per_atom": 15, "magnetic_order": "none"}, "run_times": {"this_property": ["Our DFT code, r²SCAN single point with Bader charges (9 atoms, 768 k-points): 63 s on 4 vCPUs (AMD EPYC)."]}}